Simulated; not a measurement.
{"formula": "Ca4Mg3H14", "space_group": "P-62m", "property": "phonon spectrum", "method": {"name": "harmonic phonons by finite displacements in r²SCAN", "program": "Our DFT code for the forces and phonopy 4.13 for the interpolation, with our own scripts for the force constants and sums", "known_error": "In our tests of r²SCAN, 11 of 136 crystals with a measured structure had an imaginary mode, and in 7 crystals whose lowest mode was at 20i to 73i cm⁻¹, VASP's lay within 9 cm⁻¹ of it."}, "notes": ["The LO–TO splitting is from Born charges and ε∞ found by perturbation theory in our DFT code with r²SCAN.", "The optical frequencies at Γ are without the shift of the longitudinal modes.", "The zone's boundary is listed only where a wave doubles the cell.", "A negative frequency is an imaginary one.", "The remaining notes are on the crystal's structure and ground state.", "The gap in r²SCAN is typically 20 to 30% too narrow, by our tests."], "caution": "Some of these results are doubtful; see the notes after them.", "values": {"has_imaginary_modes": true, "most_imaginary_frequency_cm-1": -83, "most_imaginary_at": "K", "highest_frequency_cm-1": 1547, "optical_frequencies_at_gamma_cm-1": [109, 149, 153, 153, 160, 167, 167, 205, 205, 218, 218, 224, 235, 235, 245, 245, 271, 290, 318, 523, 557, 557, 570, 633, 633, 730, 730, 733, 733, 753, 767, 784, 784, 809, 864, 867, 876, 876, 910, 910, 975, 975, 978, 978, 984, 1016, 1016, 1034, 1078, 1138, 1138, 1162, 1162, 1165, 1212, 1269, 1504, 1504, 1527, 1527], "highest_longitudinal_frequency_at_gamma_cm-1": 1540, "frequencies_at_zone_boundary_cm-1": {"A": [101, 101, 105, 105, 132, 136, 152, 156, 189, 189, 193, 193, 212, 212, 228, 231, 231, 258, 258, 267, 271, 318, 553, 553, 553, 583, 675, 675, 686, 686, 705, 705, 769, 795, 799, 800, 800, 866, 906, 906, 917, 917, 958, 958, 980, 980, 982, 1015, 1016, 1016, 1039, 1100, 1113, 1113, 1183, 1183, 1197, 1271, 1281, 1504, 1504, 1527, 1527], "M": [104, 107, 108, 122, 133, 135, 136, 153, 166, 166, 176, 189, 189, 204, 207, 209, 239, 241, 247, 307, 338, 355, 456, 464, 611, 632, 653, 692, 697, 709, 743, 761, 762, 772, 798, 798, 813, 864, 875, 876, 876, 899, 939, 939, 971, 978, 983, 1021, 1022, 1049, 1078, 1116, 1143, 1152, 1153, 1175, 1197, 1215, 1232, 1500, 1518, 1532, 1547], "L": [107, 112, 115, 133, 137, 145, 150, 155, 163, 164, 166, 186, 193, 205, 218, 221, 240, 248, 266, 277, 331, 385, 432, 470, 599, 640, 686, 701, 701, 707, 709, 713, 737, 742, 780, 787, 812, 827, 882, 902, 918, 930, 943, 945, 947, 989, 990, 1012, 1035, 1036, 1072, 1074, 1114, 1163, 1194, 1194, 1195, 1214, 1233, 1500, 1517, 1532, 1544]}, "dispersion_cm-1": {"(ζ, 0, 0)": {"ζ = 0": [0, 0, 0, 109, 149, 153, 154, 160, 167, 167, 205, 205, 219, 219, 224, 235, 245, 245, 255, 271, 290, 318, 523, 557, 570, 633, 633, 694, 730, 733, 733, 753, 767, 772, 784, 809, 863, 867, 876, 876, 882, 910, 912, 975, 978, 978, 984, 988, 1016, 1034, 1078, 1120, 1138, 1138, 1162, 1165, 1170, 1212, 1269, 1504, 1519, 1527, 1540], "ζ = 1/4*": [69, 71, 102, 106, 131, 133, 154, 165, 167, 169, 183, 192, 211, 216, 222, 231, 235, 243, 247, 299, 313, 317, 490, 505, 597, 653, 661, 661, 711, 717, 735, 760, 764, 775, 786, 805, 838, 866, 875, 878, 881, 906, 920, 961, 972, 979, 984, 995, 1043, 1047, 1061, 1119, 1141, 1142, 1161, 1173, 1181, 1210, 1255, 1501, 1518, 1530, 1544], "ζ = 1/2": [104, 107, 108, 122, 133, 135, 136, 153, 166, 166, 176, 189, 189, 204, 207, 209, 239, 241, 247, 307, 338, 355, 456, 464, 611, 632, 653, 692, 697, 709, 743, 761, 762, 772, 798, 798, 813, 864, 875, 876, 876, 899, 939, 939, 971, 978, 983, 1021, 1022, 1049, 1078, 1116, 1143, 1152, 1153, 1175, 1197, 1215, 1232, 1500, 1518, 1532, 1547]}, "(ζ, ζ, 0)": {"ζ = 0": [0, 0, 0, 109, 149, 153, 154, 160, 167, 167, 205, 205, 219, 219, 224, 235, 245, 245, 255, 271, 290, 318, 523, 557, 570, 633, 633, 694, 730, 733, 733, 753, 767, 772, 784, 809, 863, 867, 876, 876, 882, 910, 912, 975, 978, 978, 984, 988, 1016, 1034, 1078, 1120, 1138, 1138, 1162, 1165, 1170, 1212, 1269, 1504, 1519, 1527, 1540], "ζ = 1/3": [-83, 104, 104, 125, 125, 143, 143, 143, 148, 163, 163, 198, 205, 205, 221, 228, 228, 242, 303, 303, 313, 405, 405, 448, 620, 620, 649, 688, 723, 723, 727, 764, 764, 771, 771, 815, 815, 863, 868, 875, 875, 897, 939, 939, 976, 976, 1005, 1005, 1010, 1049, 1101, 1101, 1149, 1150, 1150, 1170, 1208, 1221, 1221, 1498, 1526, 1526, 1547], "ζ = 1/2": [104, 107, 108, 122, 133, 135, 136, 153, 166, 166, 176, 189, 189, 204, 207, 209, 239, 241, 247, 307, 338, 355, 456, 464, 611, 632, 653, 692, 697, 709, 743, 761, 762, 772, 798, 798, 813, 864, 875, 876, 876, 899, 939, 939, 971, 978, 983, 1021, 1022, 1049, 1078, 1116, 1143, 1152, 1153, 1175, 1197, 1215, 1232, 1500, 1518, 1532, 1547]}, "(0, 0, ζ)": {"ζ = 0": [0, 0, 0, 109, 149, 153, 153, 167, 167, 177, 205, 205, 218, 218, 231, 235, 235, 245, 245, 271, 290, 318, 555, 557, 557, 570, 633, 633, 730, 730, 733, 733, 753, 784, 784, 809, 813, 863, 876, 876, 910, 910, 975, 975, 978, 978, 984, 1015, 1016, 1016, 1046, 1078, 1138, 1138, 1162, 1162, 1212, 1269, 1280, 1504, 1504, 1527, 1527], "ζ = 1/4*": [56, 56, 82, 121, 136, 136, 146, 178, 178, 181, 201, 201, 214, 214, 225, 233, 233, 252, 252, 269, 282, 318, 554, 555, 555, 576, 647, 647, 706, 706, 730, 730, 759, 789, 789, 804, 805, 865, 895, 895, 910, 910, 968, 968, 979, 979, 983, 1015, 1016, 1016, 1041, 1089, 1123, 1123, 1175, 1175, 1205, 1270, 1280, 1504, 1504, 1527, 1527], "ζ = 1/2": [101, 101, 105, 105, 132, 136, 152, 156, 189, 189, 193, 193, 212, 212, 228, 231, 231, 258, 258, 267, 271, 318, 553, 553, 553, 583, 675, 675, 686, 686, 705, 705, 769, 795, 799, 800, 800, 866, 906, 906, 917, 917, 958, 958, 980, 980, 982, 1015, 1016, 1016, 1039, 1100, 1113, 1113, 1183, 1183, 1197, 1271, 1281, 1504, 1504, 1527, 1527]}}, "density_of_states": {"bin_width_cm-1": 100, "percent_of_modes": [2, 18, 11, 3, 2, 1, 7, 11, 7, 11, 7, 7, 4, 0, 1, 5], "percent_imaginary": 0.2}, "mean_frequency_cm-1": null, "zero_point_energy_meV_per_atom": null, "vibrational_entropy_J_per_K_mol_atoms": null, "isochoric_heat_capacity_J_per_K_mol_atoms": null}, "structure": {"cell": {"a": 6.208, "c": 6.859}, "sites": [["Ca", "2c", "1/3", "2/3", 0], ["Ca", "2e", 0, 0, 0.2334], ["Mg", "3g", 0.4419, 0, 0.5], ["H", "2d", "1/3", "2/3", 0.5], ["H", "3f", 0.7372, 0, 0], ["H", "3g", 0.7691, 0, 0.5], ["H", "6i", 0.3883, 0, 0.2247]], "relaxed_in": "r²SCAN", "starting_structure": "a calculated one from the Materials Project"}, "ground_state": {"method": "r²SCAN", "program": "our DFT code", "energy_above_hull_meV_per_atom": 1, "magnetic_order": "none"}, "notes_on_the_results": {"notes": ["The force constants are from frozen waves at 4 distinct wavevectors, on a superlattice that is at least 12 Å across. One more wave was calculated, where the interpolation was imaginary.", "There are imaginary modes at 1 of the 5 wavevectors that were calculated. The lowest calculated mode is 83i cm⁻¹ at K. It has 75% of its kinetic energy on Mg and 23% on H, and moves the atoms mostly perpendicular to c. H moves furthest. So the crystal would distort at 0 K, unless zero-point motion prevents it. Heat can make such a structure stable, which harmonic phonons can't show.", "The sums over the modes don't count as values, since they need every mode to be real. With every imaginary mode, which is 0.2% of all, taken as a real one of the same size, the sums over the zone give a mean frequency of 690 cm⁻¹, a zero-point energy of 128.3 meV per atom, and at 298 K an entropy of 11.8 and a heat capacity of 12.2 J/(K·mol of atoms). The lowest gap in the spectrum runs from 1281 to 1496 cm⁻¹.", "The dispersion's lines are in the reciprocal axes of the conventional cell, and run from Γ up to the wave that doubles the primitive cell. A point with * is interpolated, which is least sure for the lowest branches, and can make a real mode imaginary. At ζ = 0 the longitudinal modes have their shift for that direction. Here the interpolation may well make the lowest modes too soft."]}, "run_times": {"this_property": ["Our DFT code, r²SCAN single point, 2 runs (21 atoms): 12 s (4×4×4 k-mesh) and 18 s (108 k-points) on 4 vCPUs (AMD EPYC).", "Our DFT code, r²SCAN single point, 78 runs: from 5 s (21 atoms, 4×4×4 k-mesh) to 28 s (63 atoms, 36 k-points) on 16 vCPUs (AMD EPYC), summing to 18 min.", "Our DFT code, r²SCAN DFPT permittivity and Born charges with their ground state (21 atoms, 4×4×4 k-mesh, further k-points of its own for the field's response): 13 s on 16 vCPUs (AMD EPYC).", "phonopy, phonon spectrum and thermal properties from given force constants (21 atoms): 10 s on 4 vCPUs (Intel Xeon).", "phonopy, phonon density of states from given force constants (21 atoms): 4 s on 4 vCPUs (Intel Xeon).", "phonopy, phonon dispersion from given force constants (21 atoms): 4 s on 4 vCPUs (Intel Xeon).", "Together these used 4.8 vCPU-hours."]}}